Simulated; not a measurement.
{"material": "amorphous SiO₂/largely crystalline HfO₂ with an oxide layer of 75% Ge and 25% Sr", "family": "dipole layers between amorphous silica and largely crystalline hafnia", "design": {"dopant": "Ge", "codopant": "Sr", "share": 25}, "added_cations_1e14_per_cm2": {"Ge": 5.44, "Sr": 1.81}, "method": "Learned potentials made this structure. NEP89 quenched the two films, and PET-MAD relaxed them, and then, with every mass set to 25 u, melted the middle of the stack at 5000 K, held it at 3200 K for 4.5 ps, cooled it to 1400 K in 9 ps and then to 100 K, and relaxed it. r²SCAN at 500 eV (PAW, Γ point, dipole correction) then relaxed it for up to 12 steps, towards 0.12 eV/Å. Atoms tagged 0 stayed where the potentials put them, and those tagged 2 moved as one body. The undoped stacks' and crystalline oxides' values were calculated beforehand in the DFT code, with the same PAW files. A threshold shift is the vacuum step of a blank, which is the same stack with a layer of HfO₂, less this stack's.", "check_against_measurements": "This method missed its check: for six elements, differences between mean shifts were 0.32 V off, where 0.25 was allowed and predicting no change gives 0.44. That supports a large change's direction, and not its size. The other quantities are unchecked. No measured shift was compared for Ge. Measured with Sr alone, in other stacks: the most negative of five caps of unknown dose (Kirsch et al., Applied Physics Letters, 2008), whose shifts were 0.25 to 0.6 V in size (Sivasubramani et al., VLSI Symposium 2007).", "limits": "There is no silicon channel, gate metal or fixed charge, and the layer was put at the interface by hand. The potentials have no explicit long-range electrostatics. PET-MAD's energies favour large dipoles more than r²SCAN's do, so it probably exaggerates differences between layers. The slab's free faces can set its gap. The melt's height is fixed by an assumed volume for each oxide, which the added thickness mostly repeats.", "note": "This is one small glass. Its step scatters from glass to glass by 0.6 to 1.2 V, depending on the layer, so only the mean of many is a prediction. A state's shares are as the DFT code divides it among the atoms, and another division would give other shares.", "zero_of_the_shifts": "The blank only adds HfO₂ to HfO₂, which should shift nothing, yet its vacuum step lies 0.26 ± 0.05 V from that of the stack with no layer, for an unknown cause. So the zero of these shifts is unsure by about that much, and those from the blank were mostly more negative than the measured ones.", "threshold_shift_of_all_cells_V": {"mean": -0.5, "standard_error": 0.07, "cells": 128, "mean_from_the_stack_with_no_layer": -0.235}, "r2SCAN": {"vacuum_step_hafnia_less_silica_eV": -0.257, "slab_gap_eV": 3.335, "highest_filled_state_shares": {"Si": 0.0, "O": 0.96, "Hf": 0.04, "Ge": 0.0, "Sr": 0.0}, "lowest_empty_state_shares": {"Si": 0.03, "O": 0.56, "Hf": 0.17, "Ge": 0.21, "Sr": 0.03}, "threshold_shift_V": -1.01, "largest_force_left_eV_per_angstrom": 0.069, "dopants": {"Ge": {"effective_coordination_number": 4.13, "oxygen_bond_angstrom": 1.764, "share_of_its_oxygens_on_Si": 0.5, "share_of_its_oxygens_on_Hf": 0.36}, "Sr": {"effective_coordination_number": 5.55, "oxygen_bond_angstrom": 2.545, "share_of_its_oxygens_on_Si": 0.09, "share_of_its_oxygens_on_Hf": 0.73}}, "Si_O_Si_bridges": 41, "oxygens_on_one_Si": 14, "O_O_bonds": 0}, "structure_from_the_learned_potentials": {"cell_angstrom": [10.5, 10.5, 29.0], "elements": "Si O Si O O O O O O Si O O Si O O O Si O O O Si O O O Si O O O O O Si O Si Si Si Si Si Si O O O O O Si Si O O O Si O O Si O Si Si O O Si O Si O O O O Si O O O O O Si O O O O Hf O O O O Hf O O Hf O Hf Hf O O O O O Hf O Hf O Hf O Hf Hf Hf O Hf O Hf O Hf O Hf O O Hf O O Hf O Hf O O O O O O Hf Hf Hf Hf O O O O Hf O O O O O O O O O Hf O O O Ge Ge O Ge O O Sr O Ge O O O Sr O O O Ge Ge O O O", "tags": "1101011001111011100000001111101011110001110010010010100110011011100100011222211212221212111121121112121222112221121122111211122112222222111122121111111111111111111111", "positions_angstrom": [[8.459, 4.632, 8.993], [8.432, 3.966, 17.964], [9.562, 9.841, 6.479], [10.385, 7.191, 11.994], [8.583, 8.67, 5.87], [9.466, 4.014, 10.096], [10.434, 0.292, 13.755], [3.155, 3.699, 8.034], [9.185, 4.072, 5.774], [2.829, 5.415, 11.396], [1.234, 7.997, 9.734], [0.081, 9.734, 11.366], [8.238, 7.001, 9.002], [2.905, 9.26, 7.766], [2.387, 10.297, 10.012], [4.362, 1.418, 10.31], [2.536, 8.872, 9.286], [1.441, 1.63, 7.469], [7.373, 2.01, 5.953], [2.531, 6.176, 7.484], [7.741, 3.559, 6.405], [5.068, 5.57, 7.763], [2.299, 7.861, 5.543], [6.284, 1.317, 8.225], [0.963, 10.29, 12.622], [1.28, 2.879, 9.791], [9.112, 7.998, 9.917], [3.004, 6.796, 12.295], [5.865, 7.352, 11.314], [8.574, 0.166, 7.495], [6.273, 7.013, 12.844], [7.752, 3.458, 8.06], [3.294, 0.487, 11.145], [5.895, 1.009, 9.789], [6.836, 1.868, 12.506], [9.405, 3.587, 13.419], [7.122, 0.737, 6.968], [2.515, 6.272, 5.866], [0.587, 4.054, 7.489], [4.213, 9.847, 11.902], [3.462, 4.229, 12.311], [3.515, 5.47, 9.932], [2.121, 0.061, 5.565], [1.067, 1.28, 5.9], [9.396, 6.833, 13.244], [4.037, 5.784, 5.389], [10.129, 0.573, 5.566], [3.867, 8.091, 9.743], [3.575, 5.255, 8.318], [0.416, 9.106, 6.99], [6.847, 1.791, 10.872], [7.108, 8.424, 6.569], [9.864, 7.795, 14.453], [5.492, 5.781, 6.203], [1.964, 9.177, 6.44], [7.48, 5.731, 9.774], [5.792, 5.545, 13.327], [1.657, 3.068, 8.206], [7.347, 8.009, 8.129], [0.384, 3.754, 10.837], [9.12, 5.898, 8.118], [6.373, 9.893, 6.41], [2.139, 0.906, 12.248], [1.263, 5.078, 11.153], [10.469, 8.231, 10.743], [0.985, 2.749, 5.191], [1.237, 5.369, 5.318], [6.11, 9.896, 9.941], [6.233, 7.219, 5.937], [6.572, 4.59, 5.877], [0.334, 4.105, 5.888], [7.861, 7.202, 12.914], [0.46, 9.846, 16.569], [2.374, 8.13, 21.988], [0.611, 3.196, 23.803], [4.123, 7.016, 22.275], [5.869, 5.61, 21.789], [0.888, 7.167, 19.979], [6.718, 3.783, 15.843], [7.628, 0.39, 23.74], [7.817, 5.796, 18.548], [4.119, 3.2, 23.802], [0.618, 0.387, 23.746], [4.117, 1.765, 22.277], [7.564, 9.021, 15.374], [0.623, 7.013, 22.282], [8.256, 2.672, 16.407], [7.615, 3.199, 23.799], [8.384, 0.749, 15.84], [7.673, 2.23, 20.179], [1.745, 6.203, 14.818], [5.306, 9.271, 17.823], [9.366, 4.349, 23.376], [10.038, 4.878, 19.496], [9.424, 2.985, 19.595], [2.362, 0.353, 21.792], [9.59, 9.671, 15.156], [8.301, 9.701, 18.448], [6.937, 10.252, 17.091], [2.365, 4.348, 23.377], [2.3, 8.917, 19.864], [5.867, 2.881, 21.982], [5.177, 4.462, 16.842], [4.116, 5.64, 23.743], [0.613, 1.763, 22.274], [4.13, 8.448, 23.803], [4.745, 7.485, 18.273], [2.695, 8.142, 17.882], [5.868, 4.35, 23.371], [7.623, 8.449, 23.801], [5.874, 8.133, 21.98], [5.884, 2.573, 19.334], [0.687, 2.007, 19.959], [9.366, 5.609, 21.796], [2.624, 2.503, 19.043], [3.985, 7.651, 20.084], [9.376, 9.601, 23.372], [9.377, 8.131, 21.988], [4.242, 2.938, 17.77], [1.767, 9.032, 13.27], [3.11, 8.147, 15.312], [0.628, 8.446, 23.809], [6.302, 6.445, 17.435], [0.478, 0.5, 18.181], [9.202, 8.34, 19.513], [7.619, 1.765, 22.27], [5.876, 9.598, 23.372], [4.053, 4.063, 15.074], [2.519, 0.161, 18.87], [5.871, 0.356, 21.789], [7.614, 5.642, 23.749], [7.623, 7.016, 22.276], [4.12, 0.39, 23.745], [2.364, 2.877, 21.991], [9.372, 0.356, 21.785], [2.36, 5.605, 21.793], [4.189, 1.935, 20.163], [0.361, 9.563, 19.642], [3.823, 6.051, 17.014], [1.092, 5.943, 17.279], [0.617, 5.638, 23.753], [2.375, 9.598, 23.377], [2.251, 4.433, 19.171], [9.365, 2.883, 21.983], [5.485, 2.577, 13.07], [2.352, 6.93, 16.473], [6.319, 9.704, 14.279], [9.72, 3.203, 14.983], [4.766, 4.115, 13.481], [9.408, 5.216, 13.433], [8.043, 2.826, 13.005], [3.295, 10.352, 16.476], [9.514, 1.815, 17.956], [5.07, 8.775, 10.775], [0.039, 3.127, 12.315], [6.663, 1.633, 17.707], [9.197, 7.108, 18.018], [1.556, 3.826, 15.641], [6.015, 4.46, 18.876], [5.448, 0.095, 15.47], [5.572, 8.216, 13.716], [1.016, 5.649, 19.049], [2.385, 7.507, 13.777], [7.677, 7.086, 20.111], [1.694, 1.96, 17.294], [6.948, 0.314, 13.053]]}, "structure_after_r2SCAN": {"cell_angstrom": [10.5, 10.5, 29.0], "elements": "Si O Si O O O O O O Si O O Si O O O Si O O O Si O O O Si O O O O O Si O Si Si Si Si Si Si O O O O O Si Si O O O Si O O Si O Si Si O O Si O Si O O O O Si O O O O O Si O O O O Hf O O O O Hf O O Hf O Hf Hf O O O O O Hf O Hf O Hf O Hf Hf Hf O Hf O Hf O Hf O Hf O O Hf O O Hf O Hf O O O O O O Hf Hf Hf Hf O O O O Hf O O O O O O O O O Hf O O O Ge Ge O Ge O O Sr O Ge O O O Sr O O O Ge Ge O O O", "tags": "1101011001111011100000001111101011110001110010010010100110011011100100011222211212221212111121121112121222112221121122111211122112222222111122121111111111111111111111", "positions_angstrom": [[8.503, 4.638, 8.97], [8.688, 3.97, 17.89], [9.562, 9.841, 6.479], [10.491, 7.214, 11.885], [8.583, 8.67, 5.87], [9.555, 4.058, 10.05], [10.569, 0.316, 13.629], [3.155, 3.699, 8.034], [9.185, 4.072, 5.774], [2.931, 5.428, 11.37], [1.373, 7.992, 9.722], [0.153, 9.789, 11.226], [8.288, 7.007, 8.962], [2.905, 9.26, 7.766], [2.553, 10.304, 10.0], [4.504, 1.46, 10.347], [2.665, 8.87, 9.293], [1.441, 1.63, 7.469], [7.373, 2.01, 5.953], [2.531, 6.176, 7.484], [7.741, 3.559, 6.405], [5.068, 5.57, 7.763], [2.299, 7.861, 5.543], [6.284, 1.317, 8.225], [1.065, 10.327, 12.474], [1.329, 2.862, 9.78], [9.23, 8.01, 9.792], [3.172, 6.838, 12.172], [6.044, 7.394, 11.263], [8.574, 0.166, 7.495], [6.452, 7.04, 12.791], [7.752, 3.458, 8.06], [3.44, 0.506, 11.14], [6.019, 1.045, 9.807], [7.03, 1.904, 12.436], [9.583, 3.609, 13.379], [7.122, 0.737, 6.968], [2.515, 6.272, 5.866], [0.587, 4.054, 7.489], [4.348, 9.857, 11.895], [3.584, 4.248, 12.273], [3.595, 5.489, 9.906], [2.121, 0.061, 5.565], [1.067, 1.28, 5.9], [9.574, 6.845, 13.179], [4.037, 5.784, 5.389], [10.129, 0.573, 5.566], [4.038, 8.13, 9.683], [3.575, 5.255, 8.318], [0.416, 9.106, 6.99], [7.031, 1.857, 10.799], [7.108, 8.424, 6.569], [10.101, 7.8, 14.361], [5.492, 5.781, 6.203], [1.964, 9.177, 6.44], [7.56, 5.746, 9.776], [5.948, 5.574, 13.244], [1.657, 3.068, 8.206], [7.347, 8.009, 8.129], [0.467, 3.779, 10.805], [9.113, 5.891, 8.039], [6.373, 9.893, 6.41], [2.255, 0.955, 12.178], [1.365, 5.088, 11.123], [10.565, 8.262, 10.657], [0.985, 2.749, 5.191], [1.237, 5.369, 5.318], [6.261, 9.942, 9.973], [6.233, 7.219, 5.937], [6.572, 4.59, 5.877], [0.334, 4.105, 5.888], [8.038, 7.201, 12.865], [0.79, 9.879, 16.407], [2.771, 8.06, 21.762], [1.008, 3.127, 23.577], [4.52, 6.947, 22.048], [6.265, 5.54, 21.563], [1.283, 7.164, 19.792], [7.038, 3.85, 15.706], [8.024, 0.32, 23.514], [8.139, 5.857, 18.296], [4.516, 3.131, 23.575], [1.014, 0.318, 23.52], [4.514, 1.696, 22.05], [7.833, 9.041, 15.273], [1.02, 6.944, 22.055], [8.522, 2.682, 16.331], [8.012, 3.13, 23.573], [8.685, 0.766, 15.729], [8.046, 2.234, 19.982], [2.011, 6.256, 14.674], [5.635, 9.304, 17.676], [9.762, 4.28, 23.15], [10.492, 4.852, 19.232], [9.807, 3.014, 19.449], [2.758, 0.283, 21.565], [9.858, 9.682, 15.074], [8.675, 9.715, 18.282], [7.254, 10.292, 16.998], [2.762, 4.279, 23.15], [2.686, 8.959, 19.71], [6.264, 2.811, 21.755], [5.481, 4.511, 16.674], [4.512, 5.571, 23.516], [1.01, 1.693, 22.048], [4.526, 8.379, 23.577], [5.083, 7.506, 18.07], [3.051, 8.194, 17.704], [6.265, 4.281, 23.144], [8.019, 8.38, 23.575], [6.27, 8.063, 21.753], [6.257, 2.69, 19.195], [1.068, 2.005, 19.773], [9.763, 5.54, 21.569], [3.024, 2.49, 18.866], [4.36, 7.648, 19.882], [9.773, 9.532, 23.146], [9.773, 8.061, 21.762], [4.639, 2.944, 17.613], [1.872, 9.036, 13.028], [3.305, 8.272, 15.113], [1.024, 8.376, 23.582], [6.643, 6.508, 17.183], [0.84, 0.54, 18.015], [9.594, 8.336, 19.319], [8.015, 1.696, 22.044], [6.273, 9.529, 23.145], [4.282, 4.039, 14.979], [2.886, 0.199, 18.695], [6.267, 0.287, 21.563], [8.011, 5.572, 23.522], [8.02, 6.946, 22.049], [4.516, 0.32, 23.518], [2.761, 2.808, 21.765], [9.768, 0.286, 21.558], [2.756, 5.535, 21.567], [4.599, 1.914, 19.958], [0.751, 9.555, 19.43], [4.175, 6.143, 16.739], [1.472, 5.973, 17.127], [1.014, 5.568, 23.527], [2.771, 9.529, 23.15], [2.717, 4.447, 18.961], [9.762, 2.814, 21.757], [5.653, 2.592, 12.96], [2.666, 7.009, 16.301], [6.59, 9.74, 14.191], [9.971, 3.227, 14.909], [4.944, 4.13, 13.379], [9.608, 5.233, 13.367], [8.207, 2.873, 12.97], [3.624, 10.435, 16.32], [9.898, 1.878, 17.786], [5.212, 8.8, 10.758], [0.169, 3.114, 12.256], [7.011, 1.674, 17.583], [9.558, 7.146, 17.802], [1.811, 3.884, 15.543], [6.291, 4.587, 18.701], [5.77, 0.193, 15.36], [5.793, 8.266, 13.657], [1.472, 5.648, 18.884], [2.558, 7.586, 13.634], [8.06, 7.066, 19.891], [2.076, 1.975, 17.113], [7.169, 0.343, 12.933]]}, "run_times": ["melt and quench of 2 cells with the learned potential PET-MAD, 64 runs (166 atoms): 2,012 to 7,295 s each on 4 vCPUs (AMD EPYC, Intel Xeon).", "r²SCAN relaxation, 128 runs (166 atoms): 103 to 1,021 s each on 16 vCPUs (AMD EPYC, Intel Xeon).", "HSE06 single point, 4 runs (166 atoms): 735 to 802 s each on 16 vCPUs (AMD EPYC, Intel Xeon)."]}